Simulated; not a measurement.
{"property": "binding of a point defect to a dislocation", "host": "GaP", "host_structure": "zinc-blende", "dislocation": "perfect 60° dislocation", "burgers_vector": "1/2⟨110⟩, 3.86 Å long", "line": "⟨110⟩", "glide_plane": "{111}", "core": "P core", "form": "glide set, with a 5/7 ring and a single period (rings as seen along the line)", "defect": "Se in place of P", "series": ["Substitutes for P, and its vacancy, at the perfect 60° dislocation (P core) in GaP, by defect", "Se in place of P at the dislocations of GaP, by dislocation"], "definition": "The defect's energy in the perfect crystal less that at its best place found at the core, each over the same cell without it, so that a positive value means attraction. The defect is defined by the atoms added and removed, and may take any shape. The main value has the Fermi level at the middle of each method's own gap, and on each side the charge that HSE06 makes stable there, among those found. The cores' own bands keep their filling.", "cell": "A periodic cell of 576 atoms, 15.4 Å long along the line, has two straight dislocations of opposite sign. Each lies 19 Å from the nearest other, and the cell was strained to cancel its mean stress, except along the line. They were begun undissociated, and the cell is too small for widely split partials. The two cores are chemically unlike, and can carry opposite charges, which shifts each one's electrostatic potential. One dislocation takes the defect.", "method": "Plane-wave PAW DFT in our DFT code, at 0 K, with no vibrations or spin–orbit coupling. Every run has a cutoff of 330 eV (the middle of its fade, and below the program's default for many elements) and Gaussian smearing of 0.01 eV. r²SCAN relaxed the structures, at its own lattice. The values in HSE06 and a dielectric-dependent r²SCAN hybrid (10.7% exact exchange, which is 1/ε∞ in r²SCAN) are single points on those. Each supercell's energy follows our DFT code's search for lower electronic states, magnetic ones included. The reference is a perfect supercell of 576 atoms with the same length along the line. Forces are under 0.02 eV/Å, at the k-point (¼, ¼, ¼). Charged cells have Kumagai and Oba's correction, with r²SCAN's static permittivity (a mean of 11.4), and the two cells are aligned by the potential at the atoms farthest from the cores. A charge counts only where our own test finds its carriers bound to the defect, and not spread through the cell or along a core. A carrier that only a hybrid's own relaxation would trap is missed.", "search": "At the core the learned potential PET-MAD made 57 relaxations, from unlike sites and from random leaps. At each charge of the main search another learned potential relaxed 37 starts. DFT relaxed 15 structures: the lowest of those and some sites picked for their strain or bonding, and at other charges its own lowest and some with a bond opened. The perfect crystal was searched likewise, with 6 in DFT.", "known_errors": "This kind of calculation missed its small check against measurements. In Si, r²SCAN binds neutral O 44% and neutral B 90% more strongly than measured, and neutral Au 53% more weakly, though measurements average over sites. A weaker check of sites, mostly against images of nitride alloys, passed with 9 of 10: in eight cases in GaN, AlN and diamond (four from one experiment) r²SCAN puts the solute on the observed side of the core, as its size alone would, and in GaN it picks the dislocation that gathers more Al, but not the one that gathers more Mg. Binding energies in other hosts, and the charge levels, are unchecked. In 15 repeats, a cell with 1.8 times the atoms changed r²SCAN's binding by 0.025 eV (3%) on average, and by up to 0.08 eV (20%) for a charged dopant in GaAs. In 5, a longer line changed it by 0.016 eV (1%) on average. In 29 random cases, two searches from different seeds, one twice as wide and neither with exchanges of atoms, gave main values within 0.05 eV in 25. For a vacancy and an interstitial in SiC they differed by 0.6 and 0.7 eV (19 and 66%). In 6 cases the energy at some charge differed by over 0.1 eV, so the other charges and the levels are less sure. On 67 bindings in 14 semiconductors, r²SCAN in VASP differed by 0.024 eV (2%) on average, and at most by 0.18 eV (43%), for Cu in InP. That leaves out five in which VASP ended in another spin state, and those in which it gave no value. In 58 tests of r²SCAN, PBEsol and RPBE on small cells, these settings gave forces within 0.5% of those at 600 eV with the default cores.", "doubts": ["A charged defect's binding here includes the electrostatic potential of a charged line, which depends on the distance to the other core, and in a real crystal on its screening."], "charge": {"at_the_core": 1, "in_the_perfect_crystal": 1}, "binding_energy_eV": {"r²SCAN": 0.53, "HSE06": 0.53, "dielectric-dependent r²SCAN hybrid": 0.56}, "agreement": "All find attraction. They span 0.03 eV, or 6% of their mean size.", "by_charge": {"+2": {"r²SCAN at the core": "leaves holes in a band", "r²SCAN in the perfect crystal": "not calculated"}, "+1": {"r²SCAN at the core": "3 Ga at 2.44–2.46 Å, 0.0 μB", "r²SCAN in the perfect crystal": "4 Ga at 2.53 Å, 0.0 μB", "binding_eV": {"r²SCAN": 0.53, "HSE06": 0.53}}, "0": {"r²SCAN at the core": "leaves electrons in a band", "r²SCAN in the perfect crystal": "leaves electrons in a band"}, "−1": {"r²SCAN at the core": "leaves electrons in a band", "r²SCAN in the perfect crystal": "3 Ga at 2.47 Å, 0.0 μB, and metastable, as freeing carriers to a band gains 0.35 eV"}, "−3": {"r²SCAN at the core": "not calculated", "r²SCAN in the perfect crystal": "leaves electrons in a band"}}, "charge_levels": {"about": "Transitions between the charges that count, in eV above the perfect crystal's valence edge, so with no shallow, hydrogen-like ones. HSE06 has only the charges that r²SCAN makes stable, or nearly so, in or near its gap, at the core or in the crystal. The core's are given only within the window in which the clean core stays neutral, as judged by the clean array's bands and by opening or forming a bond to trap two carriers, with like trials of one. Here it's narrowed by a deeper trap, which separate runs found by relaxing a guest's charged form without the guest.", "r²SCAN": {"crystal's_gap": 1.85, "in_the_perfect_crystal": "none found", "window": [0.46, 1.11], "at_the_core": "none found", "binding_eV_with_the_Fermi_level_at_the_window's_ends": [0.53, 0.53]}, "HSE06": {"crystal's_gap": 2.23, "in_the_perfect_crystal": "none found", "window": [0.76, 1.51], "at_the_core": "none found", "binding_eV_with_the_Fermi_level_at_the_window's_ends": [0.53, 0.53]}}, "by_place": {"about": "r²SCAN's binding at each unlike place that it relaxed, with the charge +1 there and in the perfect crystal.", "columns": ["x from the core's middle (Å)", "y", "the clean site's volume (% over the crystal's)", "nearest atoms", "binding (eV)"], "rows": [[-4.3, -0.1, 0.2, "3 Ga at 2.44–2.46 Å", 0.53], [4.0, -0.2, -1.1, "3 Ga at 2.43–2.48 Å", 0.44], [0.8, -0.3, 6.5, "1 P + 2 Ga at 2.32–2.48 Å", 0.36], [-1.4, 3.0, 9.1, "4 Ga at 2.53–2.85 Å", 0.23], [2.3, 3.0, 7.0, "4 Ga at 2.53–2.64 Å", 0.22], [-0.8, -3.4, -7.8, "4 Ga at 2.43–2.54 Å", 0.21], [10.0, 9.5, 0.2, "4 Ga at 2.52–2.54 Å", -0.03, "between the dislocations"], [-1.1, -0.3, -6.0, "1 P + 3 Ga at 2.36–2.56 Å", -0.23]]}, "structures_in_r²SCAN": {"about": "Of the main states. Atoms are given in Å from the guest, with z along the line, and at the core y normal to {111}. The crystal's nearest neighbours are 2.36 Å apart. A Löwdin charge depends on its basis, and suits only a comparison of the two places.", "clean_core": {"period_ang": 3.86, "in_7.71_ang_of_line": {"rings_of_3_4_5_or_7_atoms": {"5": 2, "7": 6}, "atoms_without_their_four_usual_neighbours": {"P bonded to 2 Ga and 1 P": 2, "P bonded to 3 Ga and 1 P": 2}}, "shortest_and_longest_bonds_ang": {"Ga–P": [2.29, 2.52], "P–P": [2.21, 2.21]}, "least_and_greatest_bond_angle_deg": [85, 137]}, "at_the_core": {"ang_from_the_core's_middle": 4.3, "side": "level with its middle", "clean_site's_Voronoi_volume_percent_over_the_crystal's": 0.2, "clean_site's_neighbours": {"Ga": 4}, "electron's_potential_energy_at_the_clean_site_over_the_far_atoms'_eV": 0.09, "nearest_atoms": "3 Ga at 2.44–2.46 Å", "ang_off_its_site": 0.11, "host_atoms_that_moved_over_0.3_bonds": 1, "Lowdin_charge_e": -0.07, "moment_added_to_the_cell_muB": 0.0, "charge_correction_eV": 0.06, "atoms": ["Se 0.00 0.00 0.00", "Ga -1.10 0.94 -1.97", "Ga -0.64 -2.36 -0.17", "Ga -1.07 0.95 2.00", "Ga 3.36 0.99 0.13", "P 0.40 -3.10 1.74", "P 3.11 -0.18 -1.89", "P -0.49 3.25 -1.85", "P 0.37 -3.13 -2.13", "P -0.48 3.27 1.97", "P -0.02 0.09 -3.85", "P -3.34 0.13 1.93", "P -3.36 0.13 -1.94", "P 0.01 0.10 3.89", "P 3.30 -0.18 2.09", "Ga 2.61 -2.43 1.66", "Ga 2.58 -2.46 -2.19", "P -2.86 -3.07 -0.13"]}, "in_the_perfect_crystal": {"nearest_atoms": "4 Ga at 2.53 Å", "ang_off_its_site": 0.0, "host_atoms_that_moved_over_0.3_bonds": 0, "Lowdin_charge_e": 0.01, "moment_added_to_the_cell_muB": 0.0, "charge_correction_eV": 0.07, "atoms": ["Se 0.00 0.00 0.00", "Ga -1.19 0.84 2.06", "Ga -1.19 0.84 -2.06", "Ga 2.38 0.84 0.00", "Ga 0.00 -2.53 0.00", "P 0.01 -0.01 3.88", "P 0.01 -0.01 -3.88", "P -1.12 3.17 -1.93", "P 3.35 -0.01 1.95", "P -1.12 3.17 1.93", "P 2.23 3.17 0.00", "P 3.35 -0.01 -1.95", "P -3.36 -0.01 1.93", "P -3.36 -0.01 -1.93", "P 1.12 -3.16 1.95", "P 1.12 -3.16 -1.95", "P -2.25 -3.16 0.00"]}}, "run_times": ["r²SCAN relaxation of the host alone in the dipole's cell, with a search for lower electronic states, in our DFT code (576 atoms): 45 s on one H100.", "a search of a defect's sites and shapes, with the learned potential PET-MAD, 2 runs (576 atoms): 148 to 298 s each on 16 vCPUs (AMD EPYC, AMD EPYC 9755).", "r²SCAN relaxation of the defect in the dipole's cell, with a search for lower electronic states, in our DFT code, 15 runs (576 atoms): 46 to 127 s each on one H100.", "relaxations with a learned potential, and not DFT, 8 runs (576 atoms): 4 to 10 s each on one shared H100.", "r²SCAN relaxation of the host after the guest has left, in the dipole's cell, with a search for lower electronic states, in our DFT code, 3 runs (576 atoms): 51 to 64 s each on one H100.", "HSE06 single point of the defect in the dipole's cell, with a search for lower electronic states, in our DFT code (576 atoms): 116 s on one H100.", "HSE06 single point of the host alone in the dipole's cell, with a search for lower electronic states, in our DFT code (576 atoms): 85 s on one H100.", "r²SCAN relaxation of carriers that the clean core traps, in the dipole's cell, with a search for lower electronic states, in our DFT code, 8 runs (576 atoms): 46 to 149 s each on one H100.", "HSE06 single point of carriers that the clean core traps, in the dipole's cell, with a search for lower electronic states, in our DFT code, 2 runs (576 atoms): 87 to 97 s each on one H100.", "dielectric-dependent r²SCAN hybrid single point of the defect in the dipole's cell, with a search for lower electronic states, in our DFT code (576 atoms): 148 s on one H100.", "dielectric-dependent r²SCAN hybrid single point of the host alone in the dipole's cell, with a search for lower electronic states, in our DFT code (576 atoms): 116 s on one H100.", "r²SCAN relaxation of the host alone in the perfect supercell, with a search for lower electronic states, in our DFT code (576 atoms): 35 s on one H200.", "r²SCAN relaxation of the defect in the perfect supercell, with a search for lower electronic states, in our DFT code, 6 runs (576 atoms): 45 to 127 s each on one H100.", "HSE06 single point of the defect in the perfect supercell, with a search for lower electronic states, in our DFT code, 2 runs (576 atoms): 114 to 119 s each on one H100.", "HSE06 single point of the host alone in the perfect supercell, with a search for lower electronic states, in our DFT code (576 atoms): 79 s on one H200.", "dielectric-dependent r²SCAN hybrid single point of the defect in the perfect supercell, with a search for lower electronic states, in our DFT code (576 atoms): 140 s on one H100.", "dielectric-dependent r²SCAN hybrid single point of the host alone in the perfect supercell, with a search for lower electronic states, in our DFT code (576 atoms): 112 s on one H200."]}